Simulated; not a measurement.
{"formula": "AgAuAl", "space_group": "I4mm", "property": "Mössbauer parameters", "of": {"nucleus": "197Au"}, "method": {"name": "r²SCAN", "program": "dft", "known_error": "Those of linear gold(I) were 11 to 38% too small, and those of square-planar gold(III) up to 1.9 mm/s off, most of all where the measured one is near zero."}, "notes": ["Spin–orbit coupling is left out, which can move the gradients at and beside Au. In our tests it moved some heavy elements' by next to nothing, and Bi's in Bi₂Se₃ by over half.", "The line was fitted to shifts from −1.47 to +2.45 mm/s, so one outside that range may be further off."], "values": {"sites": {"Au": {"isomer_shift_mm_per_s": null, "quadrupole_splitting_mm_per_s": -1.51, "Vzz_1e21_V_per_m2": -14.2, "asymmetry": 0, "Vzz_axis": "along c (towards a neighbouring Ag)"}}}, "structure": {"cell": {"a": 3.315, "c": 8.955}, "sites": [["Ag", "2a", 0, 0, 0], ["Au", "2a", 0, 0, 0.3137], ["Al", "2a", 0, 0, 0.6676]], "relaxed_in": "r²SCAN", "starting_structure": "a calculated one from the Alexandria database"}, "ground_state": {"method": "r²SCAN", "program": "dft", "energy_above_hull_meV_per_atom": 78, "magnetic_order": "none"}, "notes_on_the_results": {"notes": ["The parameters are for atoms at rest. Velocities are for the γ ray of 77.3 keV. The splitting has the sign of eQVzz, for the ground level's tabulated quadrupole moment Q of +547 mb (Stone, IAEA, INDC(NDS)-0833, 2021).", "At Au the isomer shift comes out as +2.70 mm/s.", "By Löwdin's projections in the DFT code, Au's d orbitals hold 9.65 electrons, and dxy + dx²−y² − (dxz + dyz)/2 − dz² is −0.01, with z along the axis of Vzz. These counts move charge from anions to cations, so they compare only between sites with like neighbours, and to about 0.03 electron. A positive imbalance makes Vzz more positive, but uneven p orbitals, which aren't counted, often outweigh it.", "The isomer shift is against a source in Pt, from the density at the nucleus by a straight line that is fitted to the measured shifts of 12 sites. It misses those by nearly a fifth of their range, so the shift isn't given as a value."]}, "run_times": {"this_property": ["r²SCAN single point with electric field gradients (3 atoms, 21,952 k-points): 52 s on 4 vCPUs (Intel Xeon).", "r²SCAN single point with electric field gradients on a coarser k-mesh as a check (3 atoms, 7,776 k-points): 19 s on 4 vCPUs (Intel Xeon).", "r²SCAN single point (3 atoms, 4,000 k-points): 28 s on 4 vCPUs (Intel Xeon).", "Together these used 6.6 vCPU-minutes."]}}